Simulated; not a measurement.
{"material": "amorphous Si₉₄Al₆ oxide", "nominal_atomic_percent": {"Al": 2.02, "O": 66.33, "Si": 31.65}, "how_its_cells_were_made": "The learned potential PET-MAD-S 1.6 cooled 6 melts of about 101 atoms (starting temperature 4400 to 4500 K) at 96 to 99 K/ps, with its pressure corrected to DFT's, to 45% of their starting temperature, and then to 300 K in a few ps. VASP, in r²SCAN+rVV10 without spin, then relaxed each glass's atoms and volume at 0 K. Springs kept the hot anions from pairing. So fast a quench leaves more disorder than a real glass has, and the composition may really crystallise or unmix.", "cell": "Number 6 of 6. One cell's values scatter about the glass's.", "atoms_in_the_cell": {"Al": 2, "O": 67, "Si": 32}, "structure": {"method": "A learned potential's quench, last relaxed in r²SCAN+rVV10 by our DFT code.", "cubic_cell_side_angstrom": 11.485, "positions_angstrom": {"Al": [[8.13, 11.45, 4.84], [2.86, 1.59, 11.42]], "O": [[1.58, 1.5, 4.55], [5.81, 3.57, 4.38], [6.45, 11.07, 4.6], [7.05, 6.28, 6.77], [5.07, 9.07, 8.55], [1.73, 7.32, 3.24], [6.58, 8.64, 1.82], [7.07, 7.48, 9.64], [8.37, 10.67, 1.77], [5.79, 2.0, 8.91], [7.68, 3.18, 2.49], [6.56, 3.03, 11.14], [4.59, 1.26, 11.24], [1.57, 9.38, 0.87], [10.97, 8.25, 4.37], [9.54, 1.59, 1.44], [1.79, 10.8, 3.07], [7.85, 9.8, 9.34], [3.14, 5.24, 2.39], [2.64, 7.11, 0.71], [3.34, 3.32, 5.29], [5.31, 3.84, 1.85], [2.75, 8.74, 10.01], [9.12, 0.65, 8.8], [7.78, 3.78, 7.22], [6.37, 5.72, 11.45], [4.82, 10.38, 2.64], [2.34, 1.97, 9.79], [3.83, 0.21, 4.56], [0.58, 9.11, 7.38], [5.22, 4.43, 6.75], [8.34, 0.68, 6.39], [9.75, 4.55, 5.69], [2.72, 2.78, 1.28], [8.33, 7.6, 4.85], [3.79, 0.62, 7.96], [9.13, 10.08, 4.59], [11.06, 10.89, 1.69], [1.82, 0.41, 0.6], [9.81, 5.06, 8.3], [1.27, 7.02, 5.79], [8.51, 8.61, 0.11], [1.39, 11.41, 8.33], [4.16, 4.45, 11.39], [9.7, 7.51, 9.6], [4.54, 6.84, 9.69], [4.27, 7.7, 2.69], [4.29, 9.11, 0.5], [7.26, 8.84, 6.98], [0.69, 3.75, 5.29], [1.69, 10.7, 5.73], [10.82, 11.45, 6.83], [5.39, 1.86, 6.31], [6.34, 5.06, 8.99], [0.36, 6.73, 8.23], [7.07, 0.49, 10.6], [9.12, 8.28, 2.56], [5.58, 1.41, 2.9], [9.55, 11.14, 11.06], [11.29, 5.71, 3.91], [10.09, 2.51, 7.34], [2.87, 7.69, 7.71], [6.24, 11.21, 7.76], [1.86, 2.24, 7.15], [10.23, 3.38, 3.35], [8.69, 1.27, 3.87], [9.48, 7.38, 7.09]], "Si": [[2.93, 6.86, 2.29], [9.39, 3.95, 7.15], [8.41, 11.37, 9.96], [0.57, 7.07, 4.33], [3.57, 4.07, 1.39], [8.02, 7.51, 6.41], [4.9, 3.27, 5.68], [0.74, 10.69, 7.04], [2.33, 1.25, 8.37], [1.2, 10.81, 1.55], [1.87, 2.7, 5.6], [9.08, 2.35, 2.82], [3.81, 8.1, 8.96], [6.03, 6.3, 9.95], [8.11, 9.07, 1.61], [5.21, 0.02, 3.72], [9.6, 0.95, 7.27], [5.75, 4.26, 0.24], [6.18, 2.89, 2.98], [10.24, 6.63, 8.31], [6.61, 4.87, 7.41], [9.66, 11.48, 1.17], [2.78, 8.63, 0.13], [5.01, 8.96, 1.95], [6.49, 9.68, 8.1], [5.92, 1.65, 10.49], [2.22, 0.03, 4.44], [10.86, 4.29, 4.53], [1.3, 7.67, 7.27], [8.38, 8.28, 10.07], [9.41, 8.6, 4.12], [5.3, 1.05, 7.7]]}}, "density": {"method": "The volume that VASP's r²SCAN+rVV10 gave after the learned potential's quench.", "known_error": "It was 4% from the measured density (root mean square) in 45 oxide glasses and dense films.", "g_per_cm3": 2.22}, "thermal_conductivity": {"method": "Calculated by the harmonic theory of Allen and Feldman, in r²SCAN+rVV10 without spin, by our plane-wave PAW DFT code. That relaxed the cell's atoms again at its volume, to 0.003 eV/Å, and found its force constants by perturbation theory, at 500 eV and Γ. They were interpolated to 4×4×4 wavevectors, with the long-ranged forces of the Born charges. A mode's diffusivity sums its couplings to the others by the heat flux, and we gave that sum's delta function a Gaussian's standard deviation of 1.5 meV, which is four spacings of the lower half of the modes. The modes have Bose–Einstein statistics, and the structure is frozen at every temperature. Anharmonicity, the long free paths of sound waves, any electrons' heat and a film's interfaces are left out.", "known_error": "It usually reads low, and it failed its check on films. For about 55 bulk oxide glasses at room temperature, it gave a median 0.8 of the measured value, and 0.65 to 1.1 for eight in ten. About a quarter of those were measured as diffusivities, which we multiplied by our own heat capacities. For 19 oxide and nitride films the median was 0.8 too, but that range was 0.5 to 1.6, and it predicted the changes between one laboratory's films no better than assuming none. In–Zn and In–Ga–Zn oxides read 0.45 to 0.75, and no oxide of Hf or Zr could be checked. Other temperatures are nearly unchecked, and the cold values can be much lower still, as Si₃N₄'s was at 100 K.", "at_300_k_w_per_m_k": 0.988, "along_x_y_and_z_at_300_k_w_per_m_k": [1.07, 0.946, 0.95], "by_temperature_w_per_m_k": {"100 K": 0.494, "150 K": 0.689, "200 K": 0.823, "250 K": 0.918, "300 K": 0.988, "400 K": 1.08, "500 K": 1.15, "600 K": 1.19}}, "dielectric_response": {"method": "Perturbation theory in r²SCAN+rVV10 by our DFT code, on a shifted 2×2×2 mesh, with the ions' part from the harmonic modes at Γ. One soft mode can dominate that part in a cell.", "known_error": "These weren't themselves checked against measurements. In 356 oxide cells both constants were a median 2% above those of a method in VASP, whose static constant erred by about 25% against measured oxides. That one was 1.6 to 1.8 times too high for five of nine films with much La or Zr, and only 0.4 to 0.6 of the four highest measured constants, those of Nb₂O₅, SrTa₂O₆, LaLuO₃ and a bismuth borate.", "electronic_dielectric_constant": 2.15, "static_dielectric_constant": 3.94, "mean_born_charges_e": {"Al": 2.66, "O": -1.61, "Si": 3.21}}, "run_times": ["r²SCAN+rVV10 relaxation, perturbation theory with a field and Allen–Feldman sums in our DFT code (101 atoms): 411 s on 16 vCPUs (AMD EPYC)."]}